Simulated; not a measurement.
{"formula": "LuNb6Cl18", "space_group": "R-3", "property": "surface energy and band edges", "of": {"face": "(1 0 -1 1)", "terminations": ["Cl, with Lu at 0.19 Å beneath it as cut", "Cl, with 2 Cl at 0.57 Å beneath it as cut"]}, "method": {"name": "r²SCAN+rVV10 on a slab, with HSE06 for the band edges that are marked so", "program": "dft", "known_error": "Magnets with a gap are untested, and on ten faces of other crystals ionisation energies were on average 0.8 eV too low in r²SCAN and 0.4 eV off in HSE06, and up to 1.7 and 1.1 too low."}, "notes": ["The slab was started in the crystal's magnetic order, and no other was tried at the face.", "The band edges given are the crystal's own.", "The surface stress is rough: in our test on one face of a metal, it went from 0.8 to 1.9 N/m with the mesh and the thickness.", "The cut breaks 2.5 Lu–Cl (2.59 Å) and 1.2 Nb–Cl (2.63 Å) bonds per nm², for the two new faces together.", "The slab's two sides differ, so its energy and stress are their means, and any pair of numbers is in the order of the terminations.", "The slab's atoms weren't shaken in DFT, so any distortion that orders the orbitals at the face may have been missed. In our tests with a U on six faces whose ions have a choice of orbitals, shaking lowered two surface energies, by 12 and 23%.", "The slab is bare and stoichiometric. A learned potential (PET-OMat) chose its cut and starting positions, from which r²SCAN+rVV10 relaxed it, with its middle held. A reconstruction may have been missed.", "The remaining notes are on the crystal's structure and ground state.", "r²SCAN+rVV10 can choose the wrong magnetic order, or give one to a crystal that really has none."], "caution": "Some of these results are doubtful; see the notes after them.", "values": {"mean_surface_energy_J_per_m2": 0.37, "ionisation_energy_eV": [5.64, 5.64], "electron_affinity_eV": [5.41, 5.41], "ionisation_energy_hse06_eV": [5.87, 5.64], "electron_affinity_hse06_eV": [5.22, 4.99], "work_function_eV": [5.54, 5.54], "mean_tensile_surface_stress_averaged_over_directions_N_per_m": -0.1, "outer_atoms_move_out_from_slab_middle_A": [{"Cl": 1.08}, {"Cl": 0.02}]}, "structure": {"cell": {"a": 9.215, "c": 25.175}, "sites": [["Lu", "3a", 0, 0, 0], ["Nb", "18f", 0.0421, 0.202, 0.5479], ["Cl", "18f", 0.0338, 0.2452, 0.9411], ["Cl", "18f", 0.0484, 0.2341, 0.3892], ["Cl", "18f", 0.0533, 0.2462, 0.1674]], "relaxed_in": "r²SCAN+rVV10", "starting_structure": "a calculated one from the Materials Project", "slab": {"atoms": 75, "thickness_A": 22.8, "surface_cell": {"a": 9.21, "b": 9.94, "gamma": 117.6}}}, "ground_state": {"method": "r²SCAN+rVV10", "program": "dft", "energy_above_hull_meV_per_atom": 0, "magnetic_order": "ferromagnetic", "kind_of_order_is_decided_in_this_method": false}, "notes_on_the_results": {"notes": ["Relaxing moves Cl atoms by up to 1.9 Å, so the values are of a face that has rearranged, and may no longer end as it was cut.", "The slab has next to no gap. That may be because its faces have states of their own or charge passes between them, but also because its d or f electrons have filled other orbitals than in the crystal, so all its values are doubtful.", "HSE06 was run on a mesh that is coarse for a slab with no gap, so its band edges are less sure.", "The remaining notes are on the crystal's structure and ground state.", "In r²SCAN+rVV10, a gap as narrow as this crystal's is often half the real one, or less."]}, "run_times": {"this_property": ["The learned potential PET-OMat, first guess at the structure, which DFT may not use (25 atoms): 9 s on 4 vCPUs (AMD EPYC).", "The learned potential PET-OMat, screening and relaxations of candidate slabs, 5 runs: from 60 s (at most 96 atoms, 1 face) to 13 min (at most 200 atoms, 7 faces) on 16 vCPUs (AMD EPYC), summing to 22 min.", "r²SCAN+rVV10 relaxation in a fixed cell, 10 runs (spin-polarised, cell with vacuum): from 66 s (50 atoms, 9 k-points, 5 steps) to 12 min (75 atoms, 16 k-points, 6 steps) on 16 vCPUs (AMD EPYC), summing to 49 min.", "r²SCAN+rVV10 single point, 19 runs: from 27 s (50 atoms, 4 k-points, spin-polarised, cell with vacuum) to 15 min (75 atoms, 36 k-points, spin-polarised, cell with vacuum) on 16 vCPUs (AMD EPYC), summing to 66 min.", "r²SCAN+rVV10 single point (125 atoms, 24 k-points, spin-polarised, cell with vacuum): 7.0 min on 32 vCPUs (Intel Xeon).", "r²SCAN+rVV10 single point with band energies, 4 runs (spin-polarised): from 10 s (25 atoms, 16 k-points, bands at 1 k-point) to 19 min (75 atoms, 36 k-points, bands at 14 k-points, cell with vacuum) on 16 vCPUs (AMD EPYC), summing to 22 min.", "r²SCAN+rVV10 single point with band energies (125 atoms, 24 k-points, bands at 14 k-points, spin-polarised, cell with vacuum): 8.0 min on 32 vCPUs (Intel Xeon).", "HSE06 single point with band energies (25 atoms, 16 k-points, bands at 3 k-points, spin-polarised): 2.0 min on 16 vCPUs (AMD EPYC).", "PBEsol+U single point (25 atoms, 9 k-points, spin-polarised): 22 s on 4 vCPUs (AMD EPYC).", "HSE06 single point (25 atoms, 16 k-points, spin-polarised): 5.0 min on 16 vCPUs (AMD EPYC).", "HSE06 single point, 2 runs (50 atoms, cell with vacuum): 3.8 min (9 k-points) and 4.9 min (4 k-points, spin-polarised) on 16 vCPUs (AMD EPYC).", "HSE06 single point (75 atoms, 6 k-points, spin-polarised, cell with vacuum): 12 min on 32 vCPUs (Intel Xeon).", "Together these used 61 vCPU-hours.", "These runs were for 4 cuts of its faces together."]}}